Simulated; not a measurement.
{"formula": "Sc3CrS6", "space_group": "R-3", "property": "infrared spectrum", "method": {"name": "r²SCAN, from the harmonic vibrations at Γ and the Born charges, with those charges from Berry phases, and with the electronic permittivity in HSE06", "program": "dft", "known_error": "In our tests of r²SCAN on 200 measured infrared and Raman lines of 41 crystals, half of the frequencies were within 1.6% and nine in ten within 7%, soft ones worst, but no intensity was compared with a measurement; none of those tests was on a magnet."}, "notes": ["In our tests HSE06's electronic permittivity was 5% below the measured one in MnO, and 7 to 25% below PBEsol+U's in four oxides.", "By symmetry, the optical modes are 4Ag + 4Eg, seen in Raman spectra alone; and 5Au + 5Eu, seen in infrared spectra alone.", "Only a few kinds of bond are examined in naming a mode's motion, so it may also stretch others.", "The lines are at their harmonic, transverse frequencies. Stability away from Γ wasn't calculated. Intensities are areas, averaged over directions and for a mole of the formula as it's written. A relative one has the largest as 100, and is null where symmetry forbids the line. Brackets give the direction of the field that is absorbed. Only the main shares of the kinetic energy are given.", "The remaining notes are on the crystal's structure and ground state.", "r²SCAN can choose the wrong magnetic order, or give one to a crystal that really has none."], "caution": "Some of these results are doubtful; see the notes after them.", "values": {"infrared_active_lines": 10, "strongest_line_cm-1": 281, "its_intensity_km_per_mol": 1696, "total_intensity_km_per_mol": 7546, "highest_polar_longitudinal_frequency_cm-1": 409, "lines": [{"frequency_cm-1": 133, "symmetry": "Au (∥ c)", "relative_intensity": 0, "raman_active": false, "kinetic_energy": "Sc 74%, S 26%"}, {"frequency_cm-1": 146, "symmetry": "Ag", "relative_intensity": null, "raman_active": true, "kinetic_energy": "Sc 66%, S 34%"}, {"frequency_cm-1": 172, "symmetry": "Eu (⊥ c)", "relative_intensity": 1, "raman_active": false, "kinetic_energy": "Sc 44%, Cr 41%, S 15%"}, {"frequency_cm-1": 190, "symmetry": "Eg", "relative_intensity": null, "raman_active": true, "kinetic_energy": "S 60%, Sc 40%"}, {"frequency_cm-1": 195, "symmetry": "Eu (⊥ c)", "relative_intensity": 68, "raman_active": false, "kinetic_energy": "S 63%, Sc 31%"}, {"frequency_cm-1": 224, "symmetry": "Eg", "relative_intensity": null, "raman_active": true, "kinetic_energy": "S 83%, Sc 17%"}, {"frequency_cm-1": 232, "symmetry": "Au (∥ c)", "relative_intensity": 34, "raman_active": false, "kinetic_energy": "Cr 62%, S 34%"}, {"frequency_cm-1": 246, "symmetry": "Eu (⊥ c)", "relative_intensity": 93, "raman_active": false, "kinetic_energy": "S 61%, Sc 37%", "motion": "stretches Sc–S"}, {"frequency_cm-1": 256, "symmetry": "Ag", "relative_intensity": null, "raman_active": true, "kinetic_energy": "S 72%, Sc 28%", "motion": "stretches Sc–S"}, {"frequency_cm-1": 257, "symmetry": "Au (∥ c)", "relative_intensity": 14, "raman_active": false, "kinetic_energy": "S 74%, Sc 22%", "motion": "stretches Sc–S"}, {"frequency_cm-1": 266, "symmetry": "Eg", "relative_intensity": null, "raman_active": true, "kinetic_energy": "S 84%, Sc 16%"}, {"frequency_cm-1": 276, "symmetry": "Ag", "relative_intensity": null, "raman_active": true, "kinetic_energy": "S 94%"}, {"frequency_cm-1": 281, "symmetry": "Eu (⊥ c)", "relative_intensity": 100, "raman_active": false, "kinetic_energy": "Sc 38%, Cr 33%, S 30%"}, {"frequency_cm-1": 311, "symmetry": "Eu (⊥ c)", "relative_intensity": 64, "raman_active": false, "kinetic_energy": "S 81%", "motion": "stretches Sc–S and Cr–S"}, {"frequency_cm-1": 317, "symmetry": "Au (∥ c)", "relative_intensity": 31, "raman_active": false, "kinetic_energy": "S 91%", "motion": "stretches Cr–S and Sc–S"}, {"frequency_cm-1": 318, "symmetry": "Eg", "relative_intensity": null, "raman_active": true, "kinetic_energy": "S 73%, Sc 27%", "motion": "stretches Sc–S"}, {"frequency_cm-1": 326, "symmetry": "Au (∥ c)", "relative_intensity": 40, "raman_active": false, "kinetic_energy": "Sc 63%, S 24%", "motion": "stretches Sc–S"}, {"frequency_cm-1": 353, "symmetry": "Ag", "relative_intensity": null, "raman_active": true, "kinetic_energy": "S 99%"}]}, "structure": {"cell": {"a": 6.378, "c": 17.191}, "sites": [["Sc", "3a", 0, 0, 0], ["Sc", "6c", 0, 0, 0.3163], ["Cr", "3b", 0, 0, 0.5], ["S", "18f", 0.0149, 0.3151, 0.5835]], "relaxed_in": "r²SCAN", "starting_structure": "a calculated one from the Alexandria database"}, "ground_state": {"method": "r²SCAN", "program": "dft", "energy_above_hull_meV_per_atom": 54, "magnetic_order": "ferromagnetic"}, "notes_on_the_results": {"notes": ["The second strongest line, at 246 cm⁻¹, is 93% as strong as the strongest, so a small error could make them change places.", "The Born charges, as means over directions and each element's atoms, are 3.91 for Sc, 3.18 for Cr and −2.48 for S. A line's dipole needn't follow from the mean Born charges, since their principal values run from 2.91 to 4.87 for Sc, from 2.57 to 4.40 for Cr and from −3.64 to −1.55 for S.", "The remaining notes are on the crystal's structure and ground state.", "Without a U, the gap in r²SCAN of a compound with moments on an open d shell can be several times too narrow."]}, "run_times": {"this_property": ["r²SCAN finite-difference Γ-point phonons with their ground state (10 atoms, 5×5×5 k-mesh, spin-polarised): 3.1 min on 16 vCPUs (Intel Xeon).", "r²SCAN single point with Berry-phase polarisation, 11 runs (10 atoms, 6×6×6 k-mesh, spin-polarised): 6 to 59 s each on 16 vCPUs, summing to 4.6 min.", "HSE06 single point (10 atoms, 50 k-points, spin-polarised): 60 s on 16 vCPUs (Intel Xeon).", "HSE06 DFPT permittivity and Born charges with their ground state (10 atoms, 50 k-points, further k-points of its own for the field's response, spin-polarised): 4.0 min on 32 vCPUs (Intel Xeon).", "Together these used 4.4 vCPU-hours."]}}